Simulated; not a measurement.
{"material": "amorphous Ge₀.₈Ta₀.₂O₂.₁ on 4H-SiC", "family": "amorphous insulators on GaN and silicon carbide", "design": {"channel": "4H-SiC", "host": "Ge", "guest": "Ta", "share": 0.2, "nitrogen": 0}, "what": "one periodic stack of amorphous Ge₀.₈Ta₀.₂O₂.₁ and 4H-SiC(0001), with two interfaces", "formula": "Ta6C120Ge24H24O75Si120", "method": "Quenched from the melt with the learned potential PET-MAD, and partly relaxed in r²SCAN with the channel's inner planes held. The barriers use this stack's line-up, HSE06 edges for the channel, and dielectric-dependent PBE0 edges for the vibrating glass. The channel is two mirrored halves, whose backs are capped with hydrogen and face each other across a gap.", "check_against_measurements": {"summary": "Barriers for holes were compared with 18 photoemission values from three groups, mostly of simple oxides on GaN. A change of insulator within one group's values was 0.63 eV off, against 1.03 eV for predicting no change, but among the metal oxides alone it was hardly better than predicting no change. Barriers for electrons failed the same check (1.6 eV off, no better than no change), and oxynitrides, the interface's own dipole and the other properties are unchecked.", "properties": {"barrier for holes": {"bar": "missed, with an error in a change of 0.63 eV, where 0.5 was allowed and predicting no change gives 1.03", "least_change_taken_as_resolved": "0.65 eV"}}, "failed": {"barrier for electrons": "an error in a change of 1.63 eV, against a bar of 0.50 and 1.60 for predicting no change"}}, "known_limit": "Against 12 measured cases on GaN and SiC, ten of this method's conduction edges were within about 0.8 eV, as often high as low. MgO's was about 3 eV too low, and that of an oxide of Al and Ti 1.5 eV too high. So a change in the barrier for electrons between insulators was no better than predicting none.", "caveats": ["By our own rule, a cell is partly crystallised if its cations' strongest Bragg peak is over half a perfect crystal's. Glassy ones have 0.15 to 0.4 of it, and some lie between.", "The hybrid's gaps of these glasses can miss those of real films by about 2 eV either way. Silica's is 9.9 eV against a measured 8.9 (Afanas'ev and Stesmans, 2000), and MgO's barriers on GaN are 2.3 eV for holes and 0.1 for electrons, against a measured 1.2 and 2.8 (Supardan and colleagues, 2019)."], "quench_ps": 13.8, "partly_crystallised": false, "strongest_bragg_peak_of_the_cations": 0.355, "barriers_ev": {"electrons": 0.625, "holes": 2.981}, "r2scan_gap_at_one_k_point_ev": 2.531, "largest_force_left_ev_angstrom": 0.067, "structure_from_learned_potential": {"lattice_angstrom": [[9.228, 5.328, 0.0], [-9.228, 5.328, 0.0], [0.0, 0.0, 45.161]], "sites_fractional": [["Si", 0.0018, 0.5072, 0.6055], ["Si", 0.1706, 0.8405, 0.606], ["Si", 0.0128, 0.0079, 0.61], ["Si", 0.1675, 0.3418, 0.6067], ["Si", 0.3346, 0.6757, 0.6064], ["Si", 0.3393, 0.1769, 0.6037], ["Si", 0.4992, 0.5061, 0.6051], ["Si", 0.6706, 0.8417, 0.6085], ["Si", 0.5027, 0.0066, 0.6064], ["Si", 0.6653, 0.3314, 0.6068], ["Si", 0.8247, 0.6627, 0.6093], ["Si", 0.8412, 0.1774, 0.6087], ["C", 0.1681, 0.6731, 0.5921], ["C", 0.3364, 0.0069, 0.5916], ["C", 0.1691, 0.1737, 0.593], ["C", 0.3329, 0.5066, 0.5928], ["C", 0.5041, 0.8395, 0.5931], ["C", 0.5056, 0.3412, 0.5916], ["C", 0.6678, 0.6737, 0.5932], ["C", 0.8419, 0.0079, 0.596], ["C", 0.6715, 0.1694, 0.5932], ["C", 0.8313, 0.5017, 0.5936], ["C", 0.9973, 0.8339, 0.5954], ["C", 0.0018, 0.3396, 0.5921], ["Si", 0.1669, 0.6677, 0.5507], ["Si", 0.3339, 0.0008, 0.5505], ["Si", 0.1661, 0.1674, 0.5511], ["Si", 0.3328, 0.5011, 0.551], ["Si", 0.501, 0.8342, 0.5513], ["Si", 0.5014, 0.3347, 0.5504], ["Si", 0.6674, 0.6684, 0.5514], ["Si", 0.8353, 0.0016, 0.5524], ["Si", 0.6679, 0.167, 0.5513], ["Si", 0.8326, 0.5004, 0.5514], ["Si", 0.9986, 0.8332, 0.5522], ["Si", 0.9999, 0.3339, 0.5509], ["C", 0.1667, 0.5, 0.5372], ["C", 0.3333, 0.8333, 0.5372], ["C", 0.1667, 1.0, 0.5372], ["C", 0.3333, 0.3333, 0.5372], ["C", 0.5, 0.6667, 0.5372], ["C", 0.5, 0.1667, 0.5372], ["C", 0.6667, 0.5, 0.5372], ["C", 0.8333, 0.8333, 0.5372], ["C", 0.6667, 1.0, 0.5372], ["C", 0.8333, 0.3333, 0.5372], ["C", 0.0, 0.6667, 0.5372], ["C", 0.0, 0.1667, 0.5372], ["Si", 0.1667, 0.5, 0.4953], ["Si", 0.3333, 0.8333, 0.4953], ["Si", 0.1667, 1.0, 0.4953], ["Si", 0.3333, 0.3333, 0.4953], ["Si", 0.5, 0.6667, 0.4953], ["Si", 0.5, 0.1667, 0.4953], ["Si", 0.6667, 0.5, 0.4953], ["Si", 0.8333, 0.8333, 0.4953], ["Si", 0.6667, 1.0, 0.4953], ["Si", 0.8333, 0.3333, 0.4953], ["Si", 0.0, 0.6667, 0.4953], ["Si", 0.0, 0.1667, 0.4953], ["C", 0.1667, 0.6667, 0.4813], ["C", 0.3333, 0.0, 0.4813], ["C", 0.1667, 0.1667, 0.4813], ["C", 0.3333, 0.5, 0.4813], ["C", 0.5, 0.8333, 0.4813], ["C", 0.5, 0.3333, 0.4813], ["C", 0.6667, 0.6667, 0.4813], ["C", 0.8333, 0.0, 0.4813], ["C", 0.6667, 0.1667, 0.4813], ["C", 0.8333, 0.5, 0.4813], ["C", 0.0, 0.8333, 0.4813], ["C", 0.0, 0.3333, 0.4813], ["Si", 0.1667, 0.6667, 0.4395], ["Si", 0.3333, 0.0, 0.4395], ["Si", 0.1667, 0.1667, 0.4395], ["Si", 0.3333, 0.5, 0.4395], ["Si", 0.5, 0.8333, 0.4395], ["Si", 0.5, 0.3333, 0.4395], ["Si", 0.6667, 0.6667, 0.4395], ["Si", 0.8333, 0.0, 0.4395], ["Si", 0.6667, 0.1667, 0.4395], ["Si", 0.8333, 0.5, 0.4395], ["Si", 0.0, 0.8333, 0.4395], ["Si", 0.0, 0.3333, 0.4395], ["C", 1.0, 0.5, 0.4257], ["C", 0.1667, 0.8333, 0.4257], ["C", 0.0, 0.0, 0.4257], ["C", 0.1667, 0.3333, 0.4257], ["C", 0.3333, 0.6667, 0.4257], ["C", 0.3333, 0.1667, 0.4257], ["C", 0.5, 0.5, 0.4257], ["C", 0.6667, 0.8333, 0.4257], ["C", 0.5, 1.0, 0.4257], ["C", 0.6667, 0.3333, 0.4257], ["C", 0.8333, 0.6667, 0.4257], ["C", 0.8333, 0.1667, 0.4257], ["Si", 1.0, 0.5, 0.3838], ["Si", 0.1667, 0.8333, 0.3838], ["Si", 0.0, 0.0, 0.3838], ["Si", 0.1667, 0.3333, 0.3838], ["Si", 0.3333, 0.6667, 0.3838], ["Si", 0.3333, 0.1667, 0.3838], ["Si", 0.5, 0.5, 0.3838], ["Si", 0.6667, 0.8333, 0.3838], ["Si", 0.5, 1.0, 0.3838], ["Si", 0.6667, 0.3333, 0.3838], ["Si", 0.8333, 0.6667, 0.3838], ["Si", 0.8333, 0.1667, 0.3838], ["C", 0.1667, 0.6667, 0.3698], ["C", 0.3333, 0.0, 0.3698], ["C", 0.1667, 0.1667, 0.3698], ["C", 0.3333, 0.5, 0.3698], ["C", 0.5, 0.8333, 0.3698], ["C", 0.5, 0.3333, 0.3698], ["C", 0.6667, 0.6667, 0.3698], ["C", 0.8333, 0.0, 0.3698], ["C", 0.6667, 0.1667, 0.3698], ["C", 0.8333, 0.5, 0.3698], ["C", 0.0, 0.8333, 0.3698], ["C", 0.0, 0.3333, 0.3698], ["H", 0.1667, 0.6667, 0.3461], ["H", 0.3333, 0.0, 0.3461], ["H", 0.1667, 0.1667, 0.3461], ["H", 0.3333, 0.5, 0.3461], ["H", 0.5, 0.8333, 0.3461], ["H", 0.5, 0.3333, 0.3461], ["H", 0.6667, 0.6667, 0.3461], ["H", 0.8333, 0.0, 0.3461], ["H", 0.6667, 0.1667, 0.3461], ["H", 0.8333, 0.5, 0.3461], ["H", 0.0, 0.8333, 0.3461], ["H", 0.0, 0.3333, 0.3461], ["Si", 0.989, 0.4983, 0.9974], ["Si", 0.1643, 0.8358, 0.9998], ["Si", 0.998, 0.9992, 1.0], ["Si", 0.1674, 0.3337, 0.9993], ["Si", 0.3247, 0.6627, 0.9978], ["Si", 0.3325, 0.1686, 0.0], ["Si", 0.5, 0.5027, 0.0018], ["Si", 0.6643, 0.8337, 0.0004], ["Si", 0.5007, 0.0004, 0.9994], ["Si", 0.6625, 0.3339, 0.0012], ["Si", 0.8358, 0.6711, 0.0001], ["Si", 0.8317, 0.1665, 0.0004], ["C", 0.1598, 0.6647, 0.0121], ["C", 0.3339, 0.0015, 0.0127], ["C", 0.1645, 0.1666, 0.0138], ["C", 0.3308, 0.5012, 0.014], ["C", 0.4942, 0.8301, 0.0132], ["C", 0.4974, 0.3337, 0.015], ["C", 0.668, 0.6692, 0.0136], ["C", 0.8322, 0.0004, 0.0143], ["C", 0.6654, 0.1674, 0.0143], ["C", 0.8298, 0.5013, 0.014], ["C", 0.9997, 0.8353, 0.0149], ["C", 0.9996, 0.3359, 0.0118], ["Si", 0.1651, 0.6659, 0.0548], ["Si", 0.3336, 0.0003, 0.0553], ["Si", 0.1662, 0.1667, 0.0556], ["Si", 0.3326, 0.5005, 0.0556], ["Si", 0.4984, 0.8323, 0.0553], ["Si", 0.4993, 0.3331, 0.0562], ["Si", 0.6672, 0.6674, 0.0558], ["Si", 0.8333, 0.0001, 0.0558], ["Si", 0.6662, 0.1665, 0.0558], ["Si", 0.8333, 0.5005, 0.0557], ["Si", 1.0, 0.8336, 0.056], ["Si", 0.0003, 0.3343, 0.0549], ["C", 0.1667, 0.5, 0.0696], ["C", 0.3333, 0.8333, 0.0696], ["C", 0.1667, 1.0, 0.0696], ["C", 0.3333, 0.3333, 0.0696], ["C", 0.5, 0.6667, 0.0696], ["C", 0.5, 0.1667, 0.0696], ["C", 0.6667, 0.5, 0.0696], ["C", 0.8333, 0.8333, 0.0696], ["C", 0.6667, 1.0, 0.0696], ["C", 0.8333, 0.3333, 0.0696], ["C", 0.0, 0.6667, 0.0696], ["C", 0.0, 0.1667, 0.0696], ["Si", 0.1667, 0.5, 0.1115], ["Si", 0.3333, 0.8333, 0.1115], ["Si", 0.1667, 1.0, 0.1115], ["Si", 0.3333, 0.3333, 0.1115], ["Si", 0.5, 0.6667, 0.1115], ["Si", 0.5, 0.1667, 0.1115], ["Si", 0.6667, 0.5, 0.1115], ["Si", 0.8333, 0.8333, 0.1115], ["Si", 0.6667, 1.0, 0.1115], ["Si", 0.8333, 0.3333, 0.1115], ["Si", 0.0, 0.6667, 0.1115], ["Si", 0.0, 0.1667, 0.1115], ["C", 0.1667, 0.6667, 0.1255], ["C", 0.3333, 0.0, 0.1255], ["C", 0.1667, 0.1667, 0.1255], ["C", 0.3333, 0.5, 0.1255], ["C", 0.5, 0.8333, 0.1255], ["C", 0.5, 0.3333, 0.1255], ["C", 0.6667, 0.6667, 0.1255], ["C", 0.8333, 0.0, 0.1255], ["C", 0.6667, 0.1667, 0.1255], ["C", 0.8333, 0.5, 0.1255], ["C", 0.0, 0.8333, 0.1255], ["C", 0.0, 0.3333, 0.1255], ["Si", 0.1667, 0.6667, 0.1673], ["Si", 0.3333, 0.0, 0.1673], ["Si", 0.1667, 0.1667, 0.1673], ["Si", 0.3333, 0.5, 0.1673], ["Si", 0.5, 0.8333, 0.1673], ["Si", 0.5, 0.3333, 0.1673], ["Si", 0.6667, 0.6667, 0.1673], ["Si", 0.8333, 0.0, 0.1673], ["Si", 0.6667, 0.1667, 0.1673], ["Si", 0.8333, 0.5, 0.1673], ["Si", 0.0, 0.8333, 0.1673], ["Si", 0.0, 0.3333, 0.1673], ["C", 1.0, 0.5, 0.1811], ["C", 0.1667, 0.8333, 0.1811], ["C", 0.0, 0.0, 0.1811], ["C", 0.1667, 0.3333, 0.1811], ["C", 0.3333, 0.6667, 0.1811], ["C", 0.3333, 0.1667, 0.1811], ["C", 0.5, 0.5, 0.1811], ["C", 0.6667, 0.8333, 0.1811], ["C", 0.5, 1.0, 0.1811], ["C", 0.6667, 0.3333, 0.1811], ["C", 0.8333, 0.6667, 0.1811], ["C", 0.8333, 0.1667, 0.1811], ["Si", 1.0, 0.5, 0.223], ["Si", 0.1667, 0.8333, 0.223], ["Si", 0.0, 0.0, 0.223], ["Si", 0.1667, 0.3333, 0.223], ["Si", 0.3333, 0.6667, 0.223], ["Si", 0.3333, 0.1667, 0.223], ["Si", 0.5, 0.5, 0.223], ["Si", 0.6667, 0.8333, 0.223], ["Si", 0.5, 1.0, 0.223], ["Si", 0.6667, 0.3333, 0.223], ["Si", 0.8333, 0.6667, 0.223], ["Si", 0.8333, 0.1667, 0.223], ["C", 0.1667, 0.6667, 0.237], ["C", 0.3333, 0.0, 0.237], ["C", 0.1667, 0.1667, 0.237], ["C", 0.3333, 0.5, 0.237], ["C", 0.5, 0.8333, 0.237], ["C", 0.5, 0.3333, 0.237], ["C", 0.6667, 0.6667, 0.237], ["C", 0.8333, 0.0, 0.237], ["C", 0.6667, 0.1667, 0.237], ["C", 0.8333, 0.5, 0.237], ["C", 0.0, 0.8333, 0.237], ["C", 0.0, 0.3333, 0.237], ["H", 0.1667, 0.6667, 0.2607], ["H", 0.3333, 0.0, 0.2607], ["H", 0.1667, 0.1667, 0.2607], ["H", 0.3333, 0.5, 0.2607], ["H", 0.5, 0.8333, 0.2607], ["H", 0.5, 0.3333, 0.2607], ["H", 0.6667, 0.6667, 0.2607], ["H", 0.8333, 0.0, 0.2607], ["H", 0.6667, 0.1667, 0.2607], ["H", 0.8333, 0.5, 0.2607], ["H", 0.0, 0.8333, 0.2607], ["H", 0.0, 0.3333, 0.2607], ["O", 0.9958, 0.9851, 0.9635], ["O", 0.1218, 0.6838, 0.9145], ["Ge", 0.5346, 0.0253, 0.8241], ["O", 0.1829, 0.7326, 0.6929], ["O", 0.3946, 0.8734, 0.806], ["O", 0.2659, 0.19, 0.7983], ["O", 0.5179, 0.0019, 0.9631], ["O", 0.6836, 0.5434, 0.8473], ["Ta", 0.0537, 0.7349, 0.8782], ["O", 0.4867, 0.8456, 0.6901], ["O", 0.7655, 0.9375, 0.7097], ["O", 0.355, 0.0583, 0.6826], ["O", 0.3655, 0.4589, 0.7383], ["Ta", 0.3367, 0.848, 0.6676], ["O", 0.6885, 0.4265, 0.7435], ["O", 0.2276, 0.6204, 0.7438], ["O", 0.4974, 0.0092, 0.6424], ["O", 0.2142, 0.7821, 0.855], ["O", 0.301, 0.6433, 0.9619], ["O", 0.4179, 0.7873, 0.9101], ["O", 0.7003, 0.9958, 0.9118], ["O", 0.7438, 0.9063, 0.859], ["O", 0.6565, 0.3374, 0.965], ["Ta", 0.134, 0.2226, 0.817], ["Ge", 0.2586, 0.6502, 0.9243], ["O", 0.209, 0.3152, 0.8535], ["O", 0.4017, 0.3806, 0.9135], ["O", 0.0419, 0.2864, 0.7906], ["O", 0.6435, 0.1923, 0.7016], ["O", 0.5525, 0.3914, 0.7983], ["Ge", 0.1335, 0.4107, 0.8712], ["O", 0.1582, 0.352, 0.6431], ["O", 0.3328, 0.5874, 0.7948], ["Ge", 0.6726, 0.0005, 0.9487], ["O", 0.7387, 0.7808, 0.8062], ["O", 0.3542, 0.2015, 0.6395], ["O", 0.0111, 0.8481, 0.9082], ["O", 0.0532, 0.0232, 0.6466], ["O", 0.1573, 0.8451, 0.9637], ["Ge", 0.0997, 0.5858, 0.7169], ["O", 0.0057, 0.5082, 0.6417], ["O", 0.338, 0.1862, 0.9637], ["O", 0.7899, 0.6327, 0.6454], ["O", 0.1392, 0.5159, 0.841], ["Ta", 0.5779, 0.8568, 0.883], ["Ge", 0.2582, 0.275, 0.7298], ["O", 0.3549, 0.1987, 0.745], ["Ge", 0.6237, 0.542, 0.6665], ["O", 0.6186, 0.6618, 0.6918], ["O", 0.9276, 0.5377, 0.8726], ["O", 0.5533, 0.3835, 0.6875], ["O", 0.975, 0.0457, 0.8236], ["O", 0.654, 0.313, 0.6429], ["Ge", 0.2214, 0.1064, 0.6665], ["O", 0.8631, 0.6072, 0.7945], ["O", 0.7019, 0.0507, 0.8105], ["O", 0.8632, 0.2053, 0.6454], ["O", 0.4963, 0.4996, 0.9658], ["Ge", 0.5843, 0.3447, 0.8345], ["O", 0.4812, 0.3256, 0.8659], ["O", 0.8214, 0.1559, 0.9643], ["O", 0.1928, 0.8582, 0.6415], ["O", 0.5505, 0.1503, 0.7652], ["O", 0.073, 0.1994, 0.7366], ["Ge", 0.006, 0.8406, 0.9463], ["O", 0.7152, 0.2939, 0.8453], ["Ge", 0.8118, 0.6831, 0.8237], ["O", 0.3324, 0.7007, 0.6422], ["O", 0.726, 0.5166, 0.9158], ["Ge", 0.6778, 0.2575, 0.7384], ["Ge", 0.4397, 0.2199, 0.7806], ["O", 0.6668, 0.8451, 0.9643], ["Ge", 0.5424, 0.2214, 0.6743], ["O", 0.5443, 0.7603, 0.7517], ["Ge", 0.3484, 0.3459, 0.9497], ["Ge", 0.8334, 0.348, 0.8754], ["Ge", 0.6386, 0.8306, 0.6825], ["Ge", 0.0151, 0.3673, 0.6598], ["O", 0.0407, 0.4194, 0.697], ["O", 0.9717, 0.6108, 0.7347], ["O", 0.8557, 0.6834, 0.9635], ["Ta", 0.5738, 0.4951, 0.8914], ["O", 0.9493, 0.2776, 0.8716], ["O", 0.4438, 0.7084, 0.851], ["O", 0.8304, 0.0009, 0.7677], ["O", 0.68, 0.8542, 0.6447], ["O", 0.9575, 0.4867, 0.9608], ["Ge", 0.8284, 0.5933, 0.7561], ["Ge", 0.7948, 0.428, 0.9395], ["O", 0.4887, 0.5094, 0.6407], ["O", 0.8472, 0.2749, 0.7471], ["Ge", 0.3735, 0.6066, 0.757], ["O", 0.2309, 0.2318, 0.6917], ["O", 0.4722, 0.1497, 0.8188], ["Ta", 0.304, 0.6918, 0.827], ["O", 0.1863, 0.3341, 0.9628], ["O", 0.5343, 0.9872, 0.8617], ["O", 0.9546, 0.7825, 0.8477], ["Ge", 0.7823, 0.9494, 0.8221], ["O", 0.5855, 0.6716, 0.8923], ["Ge", 0.9369, 0.1873, 0.7592], ["O", 0.7795, 0.3034, 0.9124], ["O", 0.2118, 0.4855, 0.905], ["O", 0.8074, 0.7375, 0.7446], ["Ge", 0.7307, 0.8472, 0.7445]]}, "structure_after_r2scan": {"lattice_angstrom": [[9.228, 5.328, 0.0], [-9.228, 5.328, 0.0], [0.0, 0.0, 45.161]], "sites_fractional": [["Si", 0.0016, 0.5041, 0.6055], ["Si", 0.1698, 0.8362, 0.6062], ["Si", 0.0122, 0.0042, 0.6101], ["Si", 0.1674, 0.3385, 0.6067], ["Si", 0.3342, 0.6732, 0.6066], ["Si", 0.3394, 0.1734, 0.604], ["Si", 0.4982, 0.5016, 0.6052], ["Si", 0.6699, 0.8368, 0.6091], ["Si", 0.503, 0.0065, 0.6071], ["Si", 0.6674, 0.3307, 0.6061], ["Si", 0.8233, 0.6583, 0.6096], ["Si", 0.8396, 0.1731, 0.6082], ["C", 0.1678, 0.67, 0.5921], ["C", 0.3358, 0.0037, 0.592], ["C", 0.1694, 0.171, 0.5933], ["C", 0.3328, 0.5044, 0.593], ["C", 0.5043, 0.8386, 0.594], ["C", 0.5049, 0.3378, 0.5915], ["C", 0.6667, 0.6702, 0.5935], ["C", 0.8406, 0.0038, 0.5963], ["C", 0.6708, 0.1668, 0.593], ["C", 0.8327, 0.5004, 0.5933], ["C", 0.9969, 0.8307, 0.5958], ["C", 0.0015, 0.3365, 0.5921], ["Si", 0.1668, 0.6671, 0.5508], ["Si", 0.334, 0.0003, 0.5507], ["Si", 0.1663, 0.1671, 0.5512], ["Si", 0.3328, 0.5008, 0.5511], ["Si", 0.5011, 0.8344, 0.5516], ["Si", 0.5012, 0.3342, 0.5504], ["Si", 0.6671, 0.6678, 0.5515], ["Si", 0.8351, 0.0006, 0.5524], ["Si", 0.6676, 0.1663, 0.5512], ["Si", 0.8329, 0.5002, 0.5513], ["Si", 0.9984, 0.8323, 0.5523], ["Si", 0.9999, 0.3335, 0.5509], ["C", 0.1667, 0.5, 0.5372], ["C", 0.3333, 0.8333, 0.5372], ["C", 0.1667, 1.0, 0.5372], ["C", 0.3333, 0.3333, 0.5372], ["C", 0.5, 0.6667, 0.5372], ["C", 0.5, 0.1667, 0.5372], ["C", 0.6667, 0.5, 0.5372], ["C", 0.8333, 0.8333, 0.5372], ["C", 0.6667, 1.0, 0.5372], ["C", 0.8333, 0.3333, 0.5372], ["C", 0.0, 0.6667, 0.5372], ["C", 0.0, 0.1667, 0.5372], ["Si", 0.1667, 0.5, 0.4953], ["Si", 0.3333, 0.8333, 0.4953], ["Si", 0.1667, 1.0, 0.4953], ["Si", 0.3333, 0.3333, 0.4953], ["Si", 0.5, 0.6667, 0.4953], ["Si", 0.5, 0.1667, 0.4953], ["Si", 0.6667, 0.5, 0.4953], ["Si", 0.8333, 0.8333, 0.4953], ["Si", 0.6667, 1.0, 0.4953], ["Si", 0.8333, 0.3333, 0.4953], ["Si", 0.0, 0.6667, 0.4953], ["Si", 0.0, 0.1667, 0.4953], ["C", 0.1667, 0.6667, 0.4813], ["C", 0.3333, 0.0, 0.4813], ["C", 0.1667, 0.1667, 0.4813], ["C", 0.3333, 0.5, 0.4813], ["C", 0.5, 0.8333, 0.4813], ["C", 0.5, 0.3333, 0.4813], ["C", 0.6667, 0.6667, 0.4813], ["C", 0.8333, 0.0, 0.4813], ["C", 0.6667, 0.1667, 0.4813], ["C", 0.8333, 0.5, 0.4813], ["C", 0.0, 0.8333, 0.4813], ["C", 0.0, 0.3333, 0.4813], ["Si", 0.1667, 0.6667, 0.4395], ["Si", 0.3333, 0.0, 0.4395], ["Si", 0.1667, 0.1667, 0.4395], ["Si", 0.3333, 0.5, 0.4395], ["Si", 0.5, 0.8333, 0.4395], ["Si", 0.5, 0.3333, 0.4395], ["Si", 0.6667, 0.6667, 0.4395], ["Si", 0.8333, 0.0, 0.4395], ["Si", 0.6667, 0.1667, 0.4395], ["Si", 0.8333, 0.5, 0.4395], ["Si", 0.0, 0.8333, 0.4395], ["Si", 0.0, 0.3333, 0.4395], ["C", 1.0, 0.5, 0.4257], ["C", 0.1667, 0.8333, 0.4257], ["C", 0.0, 0.0, 0.4257], ["C", 0.1667, 0.3333, 0.4257], ["C", 0.3333, 0.6667, 0.4257], ["C", 0.3333, 0.1667, 0.4257], ["C", 0.5, 0.5, 0.4257], ["C", 0.6667, 0.8333, 0.4257], ["C", 0.5, 1.0, 0.4257], ["C", 0.6667, 0.3333, 0.4257], ["C", 0.8333, 0.6667, 0.4257], ["C", 0.8333, 0.1667, 0.4257], ["Si", 1.0, 0.5, 0.3838], ["Si", 0.1667, 0.8333, 0.3838], ["Si", 0.0, 0.0, 0.3838], ["Si", 0.1667, 0.3333, 0.3838], ["Si", 0.3333, 0.6667, 0.3838], ["Si", 0.3333, 0.1667, 0.3838], ["Si", 0.5, 0.5, 0.3838], ["Si", 0.6667, 0.8333, 0.3838], ["Si", 0.5, 1.0, 0.3838], ["Si", 0.6667, 0.3333, 0.3838], ["Si", 0.8333, 0.6667, 0.3838], ["Si", 0.8333, 0.1667, 0.3838], ["C", 0.1667, 0.6667, 0.3698], ["C", 0.3333, 0.0, 0.3698], ["C", 0.1667, 0.1667, 0.3698], ["C", 0.3333, 0.5, 0.3698], ["C", 0.5, 0.8333, 0.3698], ["C", 0.5, 0.3333, 0.3698], ["C", 0.6667, 0.6667, 0.3698], ["C", 0.8333, 0.0, 0.3698], ["C", 0.6667, 0.1667, 0.3698], ["C", 0.8333, 0.5, 0.3698], ["C", 0.0, 0.8333, 0.3698], ["C", 0.0, 0.3333, 0.3698], ["H", 0.1667, 0.6667, 0.3461], ["H", 0.3333, 0.0, 0.3461], ["H", 0.1667, 0.1667, 0.3461], ["H", 0.3333, 0.5, 0.3461], ["H", 0.5, 0.8333, 0.3461], ["H", 0.5, 0.3333, 0.3461], ["H", 0.6667, 0.6667, 0.3461], ["H", 0.8333, 0.0, 0.3461], ["H", 0.6667, 0.1667, 0.3461], ["H", 0.8333, 0.5, 0.3461], ["H", 0.0, 0.8333, 0.3461], ["H", 0.0, 0.3333, 0.3461], ["Si", 0.9887, 0.4935, 0.9976], ["Si", 0.164, 0.8313, 0.9998], ["Si", 0.9976, 0.9947, 0.9996], ["Si", 0.1674, 0.3296, 0.9993], ["Si", 0.3251, 0.6581, 0.9983], ["Si", 0.3316, 0.1639, 0.0003], ["Si", 0.4991, 0.4985, 0.0014], ["Si", 0.6638, 0.8295, 0.0005], ["Si", 0.5005, 0.9963, 0.9991], ["Si", 0.6614, 0.329, 0.0014], ["Si", 0.8343, 0.6663, 0.0001], ["Si", 0.8306, 0.1617, 0.0001], ["C", 0.1599, 0.661, 0.012], ["C", 0.3337, 0.9973, 0.0126], ["C", 0.1635, 0.1623, 0.0137], ["C", 0.3307, 0.4974, 0.0141], ["C", 0.494, 0.8266, 0.0131], ["C", 0.4969, 0.3303, 0.0149], ["C", 0.6667, 0.665, 0.0135], ["C", 0.8322, 0.9968, 0.014], ["C", 0.665, 0.1635, 0.0142], ["C", 0.8291, 0.4972, 0.0139], ["C", 0.9991, 0.8313, 0.0147], ["C", 0.999, 0.3315, 0.0116], ["Si", 0.1649, 0.6651, 0.0549], ["Si", 0.3337, 0.9996, 0.0552], ["Si", 0.1658, 0.1658, 0.0555], ["Si", 0.3327, 0.4997, 0.0556], ["Si", 0.4983, 0.8317, 0.0552], ["Si", 0.4993, 0.3326, 0.0561], ["Si", 0.6669, 0.6665, 0.0557], ["Si", 0.8335, 0.9995, 0.0556], ["Si", 0.6661, 0.1657, 0.0557], ["Si", 0.8331, 0.4999, 0.0556], ["Si", 0.9998, 0.8331, 0.0559], ["Si", 0.0001, 0.3333, 0.0549], ["C", 0.1667, 0.5, 0.0696], ["C", 0.3333, 0.8333, 0.0696], ["C", 0.1667, 1.0, 0.0696], ["C", 0.3333, 0.3333, 0.0696], ["C", 0.5, 0.6667, 0.0696], ["C", 0.5, 0.1667, 0.0696], ["C", 0.6667, 0.5, 0.0696], ["C", 0.8333, 0.8333, 0.0696], ["C", 0.6667, 1.0, 0.0696], ["C", 0.8333, 0.3333, 0.0696], ["C", 0.0, 0.6667, 0.0696], ["C", 0.0, 0.1667, 0.0696], ["Si", 0.1667, 0.5, 0.1115], ["Si", 0.3333, 0.8333, 0.1115], ["Si", 0.1667, 1.0, 0.1115], ["Si", 0.3333, 0.3333, 0.1115], ["Si", 0.5, 0.6667, 0.1115], ["Si", 0.5, 0.1667, 0.1115], ["Si", 0.6667, 0.5, 0.1115], ["Si", 0.8333, 0.8333, 0.1115], ["Si", 0.6667, 1.0, 0.1115], ["Si", 0.8333, 0.3333, 0.1115], ["Si", 0.0, 0.6667, 0.1115], ["Si", 0.0, 0.1667, 0.1115], ["C", 0.1667, 0.6667, 0.1255], ["C", 0.3333, 0.0, 0.1255], ["C", 0.1667, 0.1667, 0.1255], ["C", 0.3333, 0.5, 0.1255], ["C", 0.5, 0.8333, 0.1255], ["C", 0.5, 0.3333, 0.1255], ["C", 0.6667, 0.6667, 0.1255], ["C", 0.8333, 0.0, 0.1255], ["C", 0.6667, 0.1667, 0.1255], ["C", 0.8333, 0.5, 0.1255], ["C", 0.0, 0.8333, 0.1255], ["C", 0.0, 0.3333, 0.1255], ["Si", 0.1667, 0.6667, 0.1673], ["Si", 0.3333, 0.0, 0.1673], ["Si", 0.1667, 0.1667, 0.1673], ["Si", 0.3333, 0.5, 0.1673], ["Si", 0.5, 0.8333, 0.1673], ["Si", 0.5, 0.3333, 0.1673], ["Si", 0.6667, 0.6667, 0.1673], ["Si", 0.8333, 0.0, 0.1673], ["Si", 0.6667, 0.1667, 0.1673], ["Si", 0.8333, 0.5, 0.1673], ["Si", 0.0, 0.8333, 0.1673], ["Si", 0.0, 0.3333, 0.1673], ["C", 1.0, 0.5, 0.1811], ["C", 0.1667, 0.8333, 0.1811], ["C", 0.0, 0.0, 0.1811], ["C", 0.1667, 0.3333, 0.1811], ["C", 0.3333, 0.6667, 0.1811], ["C", 0.3333, 0.1667, 0.1811], ["C", 0.5, 0.5, 0.1811], ["C", 0.6667, 0.8333, 0.1811], ["C", 0.5, 1.0, 0.1811], ["C", 0.6667, 0.3333, 0.1811], ["C", 0.8333, 0.6667, 0.1811], ["C", 0.8333, 0.1667, 0.1811], ["Si", 1.0, 0.5, 0.223], ["Si", 0.1667, 0.8333, 0.223], ["Si", 0.0, 0.0, 0.223], ["Si", 0.1667, 0.3333, 0.223], ["Si", 0.3333, 0.6667, 0.223], ["Si", 0.3333, 0.1667, 0.223], ["Si", 0.5, 0.5, 0.223], ["Si", 0.6667, 0.8333, 0.223], ["Si", 0.5, 1.0, 0.223], ["Si", 0.6667, 0.3333, 0.223], ["Si", 0.8333, 0.6667, 0.223], ["Si", 0.8333, 0.1667, 0.223], ["C", 0.1667, 0.6667, 0.237], ["C", 0.3333, 0.0, 0.237], ["C", 0.1667, 0.1667, 0.237], ["C", 0.3333, 0.5, 0.237], ["C", 0.5, 0.8333, 0.237], ["C", 0.5, 0.3333, 0.237], ["C", 0.6667, 0.6667, 0.237], ["C", 0.8333, 0.0, 0.237], ["C", 0.6667, 0.1667, 0.237], ["C", 0.8333, 0.5, 0.237], ["C", 0.0, 0.8333, 0.237], ["C", 0.0, 0.3333, 0.237], ["H", 0.1667, 0.6667, 0.2607], ["H", 0.3333, 0.0, 0.2607], ["H", 0.1667, 0.1667, 0.2607], ["H", 0.3333, 0.5, 0.2607], ["H", 0.5, 0.8333, 0.2607], ["H", 0.5, 0.3333, 0.2607], ["H", 0.6667, 0.6667, 0.2607], ["H", 0.8333, 0.0, 0.2607], ["H", 0.6667, 0.1667, 0.2607], ["H", 0.8333, 0.5, 0.2607], ["H", 0.0, 0.8333, 0.2607], ["H", 0.0, 0.3333, 0.2607], ["O", 0.9964, 0.9783, 0.963], ["O", 0.1338, 0.6703, 0.9148], ["Ge", 0.5355, 0.9882, 0.8229], ["O", 0.1748, 0.7177, 0.6942], ["O", 0.3913, 0.8397, 0.8053], ["O", 0.2711, 0.1639, 0.7993], ["O", 0.518, 0.9945, 0.9626], ["O", 0.6852, 0.5078, 0.8471], ["Ta", 0.0532, 0.7072, 0.8795], ["O", 0.4861, 0.8345, 0.6897], ["O", 0.7595, 0.8996, 0.7109], ["O", 0.3444, 0.0366, 0.6833], ["O", 0.3653, 0.4013, 0.7476], ["Ta", 0.3301, 0.8369, 0.6694], ["O", 0.7208, 0.404, 0.7398], ["O", 0.2778, 0.5912, 0.7298], ["O", 0.5001, 0.0183, 0.6441], ["O", 0.209, 0.7458, 0.8547], ["O", 0.3022, 0.634, 0.9623], ["O", 0.4228, 0.7523, 0.909], ["O", 0.6961, 0.9737, 0.9112], ["O", 0.7465, 0.8787, 0.8574], ["O", 0.6531, 0.3264, 0.9652], ["Ta", 0.1341, 0.1911, 0.8172], ["Ge", 0.2623, 0.6258, 0.9247], ["O", 0.2019, 0.2738, 0.8551], ["O", 0.4018, 0.3579, 0.9133], ["O", 0.0335, 0.2448, 0.7903], ["O", 0.6381, 0.1627, 0.699], ["O", 0.558, 0.3577, 0.7979], ["Ge", 0.1321, 0.3753, 0.8724], ["O", 0.156, 0.3445, 0.6432], ["O", 0.3089, 0.5559, 0.7922], ["Ge", 0.6716, 0.9915, 0.9481], ["O", 0.7398, 0.7415, 0.8061], ["O", 0.356, 0.1894, 0.6402], ["O", 0.0075, 0.822, 0.9084], ["O", 0.0537, 0.0169, 0.6468], ["O", 0.156, 0.8371, 0.9636], ["Ge", 0.1144, 0.565, 0.7168], ["O", 0.0059, 0.5021, 0.6418], ["O", 0.3363, 0.1776, 0.964], ["O", 0.7855, 0.623, 0.6456], ["O", 0.1395, 0.4756, 0.8413], ["Ta", 0.5831, 0.8291, 0.8822], ["Ge", 0.2575, 0.2313, 0.7316], ["O", 0.3488, 0.1466, 0.7457], ["Ge", 0.6181, 0.5158, 0.6661], ["O", 0.6047, 0.6329, 0.6917], ["O", 0.933, 0.5077, 0.8751], ["O", 0.5498, 0.3553, 0.6868], ["O", 0.9785, 0.0098, 0.8227], ["O", 0.6604, 0.3155, 0.6421], ["Ge", 0.2204, 0.0924, 0.6665], ["O", 0.8668, 0.5701, 0.7954], ["O", 0.7011, 0.0125, 0.8087], ["O", 0.8587, 0.1973, 0.6449], ["O", 0.4933, 0.4916, 0.9653], ["Ge", 0.5862, 0.3099, 0.8345], ["O", 0.4833, 0.2912, 0.8661], ["O", 0.8188, 0.1482, 0.9637], ["O", 0.1923, 0.8488, 0.6419], ["O", 0.563, 0.128, 0.7644], ["O", 0.0713, 0.1446, 0.7381], ["Ge", 0.0037, 0.8304, 0.9466], ["O", 0.7205, 0.2643, 0.8456], ["Ge", 0.8138, 0.6468, 0.8239], ["O", 0.3329, 0.6985, 0.6425], ["O", 0.728, 0.4953, 0.9154], ["Ge", 0.6834, 0.2238, 0.7358], ["Ge", 0.4433, 0.1858, 0.7805], ["O", 0.6659, 0.8379, 0.9643], ["Ge", 0.5415, 0.1951, 0.6706], ["O", 0.5572, 0.7087, 0.7553], ["Ge", 0.3471, 0.3358, 0.9496], ["Ge", 0.832, 0.3169, 0.8768], ["Ge", 0.6309, 0.805, 0.6829], ["Ge", 0.0105, 0.3571, 0.6589], ["O", 0.0263, 0.4001, 0.6965], ["O", 0.0187, 0.5832, 0.7459], ["O", 0.8525, 0.6769, 0.9636], ["Ta", 0.5739, 0.4652, 0.8909], ["O", 0.9472, 0.2455, 0.8742], ["O", 0.4431, 0.6794, 0.8494], ["O", 0.8314, 0.9541, 0.7685], ["O", 0.6792, 0.8441, 0.6455], ["O", 0.9561, 0.4764, 0.9607], ["Ge", 0.851, 0.5632, 0.7566], ["Ge", 0.7924, 0.4057, 0.9398], ["O", 0.4846, 0.4946, 0.6409], ["O", 0.8437, 0.2197, 0.7433], ["Ge", 0.3784, 0.5662, 0.7569], ["O", 0.2345, 0.2164, 0.6929], ["O", 0.4765, 0.1157, 0.8179], ["Ta", 0.2967, 0.6595, 0.8271], ["O", 0.187, 0.3282, 0.9627], ["O", 0.5355, 0.9561, 0.8607], ["O", 0.9535, 0.7486, 0.8481], ["Ge", 0.7854, 0.9138, 0.8201], ["O", 0.5915, 0.6443, 0.8901], ["Ge", 0.9335, 0.1404, 0.759], ["O", 0.7699, 0.2747, 0.9134], ["O", 0.2086, 0.4572, 0.9061], ["O", 0.8316, 0.7064, 0.7427], ["Ge", 0.7378, 0.8018, 0.7442]]}, "definitions": "The barrier for holes is the channel's valence edge less the insulator's, and that for electrons is the insulator's conduction edge less the channel's. By our own rule, the glass's valence edge passes over one filled level for every 20 anions, which in oxides usually puts it 0.2 to 0.7 eV under the highest, and with nitrogen can put it further. Its conduction edge passes over up to as many empty levels that are spread over fewer than ten atoms.", "run_times": ["r²SCAN and HSE06 on the channel's crystal (8 atoms): 8 s on 16 vCPUs (Intel Xeon).", "melt, quench and vibrations of the glass with PET-MAD, 6 runs (124 atoms): 3,157 to 3,277 s each on 4 vCPUs (AMD EPYC).", "r²SCAN relaxation of the glass in the DFT code, 6 runs (124 atoms): 224 to 612 s each on 16 vCPUs (AMD EPYC).", "levels of the glass in the DFT code, once with HSE06 and twice with dielectric-dependent PBE0, 6 runs (124 atoms): 519 to 824 s each on 16 vCPUs (AMD EPYC).", "melt and quench of the insulator on the channel with PET-MAD, 10 runs (273 atoms): 649 to 1,565 s each on 16 vCPUs (AMD EPYC, Intel Xeon).", "r²SCAN relaxation of the stack in the DFT code, 10 runs (369 atoms): 189 to 391 s each on 16 vCPUs (AMD EPYC, Intel Xeon)."]}